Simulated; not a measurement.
{"material": "amorphous Ti₅₆Si₂₁Zr₁₇Ge₆ oxide", "family": "optical oxide films and glasses", "design": {"base": "Ti", "second": "Ge", "second_percent": 6, "third": "Si", "third_percent": 21, "fourth": "Zr", "fourth_percent": 17}, "nominal_atomic_percent": {"Ge": 2.0, "O": 66.67, "Si": 7.0, "Ti": 18.67, "Zr": 5.67}, "method": "One cell of this glass, which learned potentials quenched from the melt and DFT then relaxed. One cell's values scatter about the glass's. Springs kept the hot anions from pairing. So fast a quench leaves more disorder than a real glass has, and the composition may really crystallise or unmix. VASP then calculated the cells in r²SCAN+rVV10 at one k-point, without spin. A cell counts as relaxed if no force is over 0.15 eV/Å. A learned potential proposes how the ions follow a strain or a field, and directions in which it slides are pinned. That can leave one cell's modulus a fifth too high. The moduli are Voigt's averages, an upper bound. Neighbours are counted within 1.32 times the cation's usual distance to its three nearest anions, and their means are over the cations. The mean bond length averages each kind of bond's median. The formation energy is from the elements' crystals and molecules, whose runs had their own cutoff and k-meshes, with no correction. The electrons' responses are plain r²SCAN's. The spectrum is of independent electrons on a finer mesh, with the empty bands raised by HSE06's shift. Tauc's line is fitted where α is 30,000 to 200,000 per cm, and no gap is given where it ends well below the cells' lowest transitions. The index is at 633 nm, from ε∞ in a finite field, with that spectrum's dispersion.", "check_against_measurements": {"summary": "Against measurements on dense films and bulk glasses of oxides and oxynitrides, this method's mean error, and its root-mean-square error in a change, were: density 1% low and 5% (45 cases); Young's modulus 18% low and 21% (29 cases); index 1% high and 3% (34 cases); dielectric constant κ 3% low and 37% (76 cases); Tauc gap 13% low and 23% (31 cases, and 1 with no value). Over amorphous materials of all sorts, they were 1% high and 2% for 50 bond lengths, and 1% high and 13% for 53 coordination numbers. No formation energy or thermal conductivity was compared.", "properties": {"density": {"bar": "met", "least_change_taken_as_resolved": "12%"}, "Young's modulus": {"bar": "missed, with an error in a change of 21% (23% among films), against a bar of 11% and 64% for predicting no change", "least_change_taken_as_resolved": "26%"}, "refractive index": {"bar": "missed, with an error in a change of 4.1% among films, against a bar of 3.5% and 19% for predicting no change", "least_change_taken_as_resolved": "7%"}, "dielectric constant κ": {"bar": "missed, with an error in a change of 37% (45% among films), against a bar of 15% and 90% for predicting no change", "least_change_taken_as_resolved": "57%"}, "Tauc gap": {"bar": "missed, with an error in a change of 23%, against a bar of 9% and 39% for predicting no change", "least_change_taken_as_resolved": "26%"}, "mean bond length": {"bar": "missed, with an error in a change of 2.7% among films, against a bar of 2% and 22% for predicting no change", "least_change_taken_as_resolved": "4%"}, "mean coordination number": {"bar": "missed, with an error in a change of 13% (15% among films), against a bar of 10% and 69% for predicting no change", "least_change_taken_as_resolved": "17%"}}}, "atoms_in_the_cell": {"Ge": 2, "O": 68, "Si": 7, "Ti": 19, "Zr": 6}, "density_g_per_cm3": 3.864, "youngs_modulus_gpa": 90.445, "mean_coordination": 5.235, "mean_bond_length_angstrom": 1.914, "formation_energy_ev_per_atom": -3.176, "static_dielectric_constant": 18.321, "refractive_index": 2.114, "tauc_gap_ev": 4.379, "bulk_modulus_gpa": 77.045, "shear_modulus_gpa": 34.671, "electronic_dielectric_constant": 4.271, "hse06_gap_between_levels_at_gamma_ev": 4.368, "failures": [], "structure_from_the_learned_potential": {"cubic_cell_side_angstrom": 10.779, "positions_angstrom": {"Ge": [[4.485, 9.953, 5.716], [8.71, 1.582, 1.147]], "O": [[5.274, 1.494, 9.449], [8.916, 1.305, 10.181], [1.49, 3.847, 8.4], [0.881, 9.805, 8.535], [1.834, 5.758, 9.788], [3.033, 2.474, 0.177], [7.255, 8.365, 7.27], [4.242, 8.187, 1.069], [5.104, 3.336, 1.485], [6.637, 0.861, 7.625], [8.401, 5.562, 1.92], [2.465, 2.237, 2.585], [3.368, 9.513, 3.056], [6.572, 1.284, 3.426], [8.117, 6.146, 5.626], [8.191, 7.231, 10.559], [2.685, 1.263, 7.909], [7.182, 3.296, 8.196], [9.559, 3.565, 4.311], [1.161, 10.643, 1.091], [4.727, 6.738, 9.846], [6.813, 1.219, 0.554], [5.925, 6.141, 1.442], [1.901, 7.618, 8.018], [1.432, 4.503, 1.878], [3.452, 5.628, 1.119], [10.486, 2.31, 1.504], [4.766, 9.801, 7.433], [8.714, 0.179, 2.18], [10.258, 4.24, 6.648], [8.443, 1.462, 5.689], [4.402, 2.311, 6.392], [6.029, 9.394, 2.416], [1.267, 8.111, 10.597], [6.642, 4.417, 3.442], [1.709, 2.461, 5.771], [9.838, 9.498, 10.465], [7.169, 4.333, 10.534], [8.549, 10.331, 8.506], [3.423, 9.164, 9.497], [1.136, 8.849, 5.4], [9.97, 7.534, 8.508], [1.543, 7.527, 2.062], [0.048, 6.604, 6.407], [8.207, 3.055, 2.044], [7.091, 5.825, 8.263], [2.824, 5.47, 6.718], [6.301, 3.518, 5.634], [9.55, 8.059, 1.841], [2.582, 6.619, 4.206], [0.906, 1.599, 9.964], [6.124, 10.136, 5.151], [10.363, 1.363, 7.689], [10.77, 0.797, 4.571], [4.062, 4.173, 3.885], [3.708, 8.459, 5.291], [3.189, 0.289, 5.42], [10.441, 5.854, 0.71], [6.429, 9.528, 9.688], [4.229, 3.706, 8.69], [9.813, 9.542, 6.479], [4.784, 7.098, 7.433], [5.41, 5.961, 5.277], [0.55, 9.35, 3.136], [8.473, 9.694, 4.468], [10.477, 5.807, 3.679], [4.324, 0.158, 1.113], [9.35, 4.732, 9.109]], "Si": [[2.945, 1.619, 6.323], [1.901, 8.722, 9.237], [5.497, 4.482, 4.582], [7.748, 4.549, 9.038], [9.073, 6.759, 1.044], [4.494, 9.532, 1.911], [4.626, 6.688, 0.69]], "Ti": [[3.279, 3.761, 2.241], [0.359, 8.375, 7.018], [5.0, 1.704, 0.49], [10.399, 0.449, 9.17], [9.78, 5.492, 5.289], [6.744, 4.533, 1.498], [7.246, 10.417, 3.243], [5.581, 2.498, 7.777], [1.415, 1.589, 1.107], [1.58, 6.147, 0.843], [7.07, 0.48, 9.473], [8.748, 8.537, 9.375], [4.995, 8.634, 8.737], [3.662, 6.625, 5.646], [0.308, 8.957, 1.275], [10.382, 9.902, 4.6], [2.396, 2.532, 9.141], [6.76, 6.715, 6.761], [2.139, 8.359, 3.781]], "Zr": [[0.168, 5.444, 8.224], [10.502, 2.298, 5.927], [3.496, 5.56, 8.576], [10.131, 4.331, 2.348], [7.637, 2.685, 4.292], [7.824, 10.332, 6.463]]}}, "structure_relaxed_by_dft": {"cubic_cell_side_angstrom": 10.745, "positions_angstrom": {"Ge": [[4.45, 9.905, 5.68], [8.655, 1.58, 1.141]], "O": [[5.229, 1.515, 9.39], [8.9, 1.335, 10.139], [1.449, 3.765, 8.367], [0.887, 9.771, 8.497], [1.878, 5.698, 9.754], [3.031, 2.502, 0.163], [7.241, 8.321, 7.366], [4.197, 8.166, 1.083], [5.09, 3.348, 1.49], [6.553, 0.835, 7.562], [8.378, 5.538, 1.925], [2.499, 2.215, 2.572], [3.342, 9.519, 3.052], [6.555, 1.265, 3.441], [8.077, 6.172, 5.606], [8.146, 7.209, 10.493], [2.683, 1.239, 7.832], [7.256, 3.152, 8.253], [9.527, 3.559, 4.308], [1.175, 10.593, 1.116], [4.783, 6.724, 9.851], [6.791, 1.28, 0.531], [5.923, 6.134, 1.508], [1.882, 7.574, 7.999], [1.429, 4.485, 1.869], [3.452, 5.623, 1.142], [10.457, 2.291, 1.507], [4.733, 9.756, 7.401], [8.684, 0.157, 2.156], [10.222, 4.255, 6.633], [8.418, 1.454, 5.704], [4.402, 2.287, 6.294], [5.998, 9.377, 2.38], [1.238, 8.057, 10.553], [6.62, 4.381, 3.476], [1.72, 2.495, 5.709], [9.794, 9.488, 10.404], [7.151, 4.339, 10.515], [8.519, 10.344, 8.463], [3.415, 9.124, 9.485], [1.146, 8.847, 5.393], [9.929, 7.519, 8.473], [1.549, 7.52, 2.047], [0.061, 6.605, 6.371], [8.182, 3.05, 2.064], [7.033, 5.695, 8.188], [2.771, 5.449, 6.745], [6.312, 3.535, 5.706], [9.497, 8.029, 1.813], [2.524, 6.567, 4.193], [0.917, 1.547, 9.948], [6.102, 10.034, 5.125], [10.371, 1.346, 7.647], [10.731, 0.82, 4.532], [4.046, 4.153, 3.917], [3.682, 8.399, 5.262], [3.157, 0.273, 5.358], [10.408, 5.83, 0.695], [6.397, 9.573, 9.661], [4.28, 3.709, 8.588], [9.769, 9.515, 6.467], [4.765, 7.075, 7.434], [5.377, 5.95, 5.282], [0.514, 9.288, 3.135], [8.454, 9.656, 4.464], [10.45, 5.799, 3.671], [4.295, 0.169, 1.061], [9.35, 4.743, 9.086]], "Si": [[2.937, 1.615, 6.251], [1.896, 8.684, 9.212], [5.48, 4.461, 4.618], [7.759, 4.481, 9.016], [9.026, 6.724, 1.014], [4.458, 9.529, 1.893], [4.64, 6.678, 0.727]], "Ti": [[3.272, 3.767, 2.255], [0.36, 8.369, 6.996], [4.949, 1.736, 0.446], [10.348, 0.434, 9.137], [9.741, 5.506, 5.278], [6.721, 4.505, 1.517], [7.226, 10.367, 3.231], [5.589, 2.516, 7.675], [1.412, 1.583, 1.115], [1.579, 6.129, 0.827], [7.044, 0.546, 9.426], [8.684, 8.515, 9.299], [4.998, 8.621, 8.722], [3.6, 6.573, 5.622], [0.281, 8.934, 1.26], [10.35, 9.891, 4.594], [2.369, 2.477, 9.096], [6.724, 6.693, 6.757], [2.123, 8.335, 3.76]], "Zr": [[0.219, 5.444, 8.19], [10.493, 2.32, 5.914], [3.561, 5.56, 8.567], [10.104, 4.318, 2.351], [7.623, 2.674, 4.305], [7.779, 10.305, 6.44]]}}, "run_times": ["melt and quench on the learned potential PET-MAD-S 1.6 (with VASP's single points, to correct its pressure), 6 runs (99 to 102 atoms): 6,734 to 10,673 s each on 4 vCPUs (AMD EPYC).", "r²SCAN+rVV10 relaxation in VASP, 6 runs (99 to 102 atoms): 1,105 to 4,329 s each on 16 vCPUs (AMD EPYC, Intel Xeon).", "r²SCAN response to a field in VASP, 4 runs (99 to 102 atoms): 1,321 to 2,678 s each on 16 vCPUs (AMD EPYC).", "r²SCAN+rVV10 force constants in VASP, 4 runs (99 to 102 atoms): 1,000 to 1,844 s each on 16 vCPUs (AMD EPYC, Intel Xeon).", "r²SCAN+rVV10 elastic constants in VASP, 6 runs (99 to 102 atoms): 1,814 to 4,927 s each on 16 vCPUs (AMD EPYC, Intel Xeon).", "HSE06 levels in VASP, 4 runs (99 to 102 atoms): 163 to 270 s each on 16 vCPUs (AMD EPYC, Intel Xeon).", "r²SCAN optical spectrum in VASP, 4 runs (99 to 102 atoms): 559 to 922 s each on 16 vCPUs (AMD EPYC)."]}